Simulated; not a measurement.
{"step": "HCl* → Cl* + H*", "covered_by": "Cl*, 10 in the cell, or 6.3 a nm²", "face": "PtSi(011)", "about": "Part of a network of reactions for the thermal atomic layer deposition of PtSi on itself. The slab was cut from the crystal at rev-vdW-DF2's lattice (a = 5.657, b = 3.626, c = 5.967 Å), and is 8.2 Å thick, with its lowest 50% of atoms held and Si outermost. In rev-vdW-DF2 it had the lowest surface energy of 37 endings of 9 low-index faces that aren't polar, each in its smallest cell, at chemical potentials midway between those of the film's equilibria with its two neighbouring solids. In rev-vdW-DF2's tests of this slab with Cl, CO and an adatom, a finer k-mesh than the energies' moved an energy of adsorption by up to 0.02 eV (1.4%), and more held layers by 0.11 eV (9.7%), where the percentages are of those energies' mean size.", "method": "Plane-wave PAW DFT in our DFT code. rev-vdW-DF2 made the structures and vibrations, from starts that learned potentials proposed, and r²SCAN+rVV10, optB88-vdW and RPBE are single points on those structures. optB88-vdW is close kin to rev-vdW-DF2, so their agreement shows little. RPBE has no dispersion, so it binds large fragments too weakly, to the slab and to each other. A star marks what is adsorbed. Energies are electronic, with no zero-point energy unless they say so. PET-MAD ran with D3 dispersion. The slab is Pt48Si48, with its lowest 48 atoms held, in a cell of 1.58 nm² by 25 Å, with a dipole correction. Its k-mesh is 2×2 shifted for structures and 2×2 shifted for energies, which are extrapolated from a Gaussian smearing of 0.2 eV. Each energy had a search for lower electronic states. rev-vdW-DF2's also tested for a magnet, and the other methods have spin only where it found one. In a bond or a structure the slab's atoms are marked (s) and the layer's (l), and z is from the slab's highest atom under the layer alone. Atoms count as bonded within 1.22 times the sum of their covalent radii plus 0.1 Å, and hollows of different stacking aren't told apart. Wavenumbers are with the slab held still, so by the reduced mass the stretch of a bond to one of its atoms is too low, by up to about half where that atom is much the lighter. The layer is held still too, so the stretch of a heavy atom's bond to one of its light atoms can be several times too low. The layer's copies are spectators, and whatever the equation names is added to them. Every structure has that same count, which stay whole on the slab but are arranged anew, and its energy is taken against the layer alone, as its own search arranged it, which needn't be the lowest way. What is added can squeeze the spectators into the rest of a small cell, which can cost more than on a wide face at this coverage. Only a metal atom that is added, bare or in a complex, may bond to spectators, and not if one of its ligands is their like. Any other bond to one counts as another species, and so as another step. Whether such a layer would form, or last at a process's temperature, isn't tested here. Each reactant and product is at its lowest found, in a cell of its own with the whole layer.", "the_layer_alone_in_rev-vdW-DF2": {"copies_by_their_bonds": {"Cl to 1 Si": 8, "Cl to 1 Pt and 1 Si": 2}}, "search": "The learned potential PET-MAD began 18 scans and 40 guesses with the bonds half made, tried tops in 64 further arrangements of the spectators, and refined the lowest. DFT tried 3 of its lowest paths, and a lower one may exist. Moves between sites, of the spectators too, are taken to be faster than the step.", "known_errors": ["Against 15 barriers of small molecules on Ru, Rh, Ir and NiAl, derived from measurements (three are those of functionals that match molecular beams, one of them RPBE), the mean absolute error was 0.41 eV (46% of the mean size) in rev-vdW-DF2, 0.50 (55%) in r²SCAN+rVV10, 0.35 (39%) in optB88-vdW and 0.16 (18%) in RPBE. On average rev-vdW-DF2 put the 7 from the gas 0.56 eV (77%) too low, the 5 splittings on the surface 0.29 eV (31%) too low and the 3 recombinations 0.28 eV (22%) too high. In rev-vdW-DF2, 29 differences between them of over 0.2 eV (0.87 on average) were 58% off, and 86% had the right sign. So rev-vdW-DF2 missed our pass mark (0.2 eV and 25%, with differences under 50% off and 85% right in sign). RPBE met it. Trends between faces are barely tested. No measured case had a halogen, a precursor or a large ligand, or was on Mo or a silicide.", "That check is of clean faces. Among spectators only two values were checked, water's binding among O on Ru and CO's barrier to burning among O on Rh (with 0.44 of a layer, against the measured 0.5), and the mean absolute error was 0.18 eV (20% of the mean size) in rev-vdW-DF2, 0.33 (37%) in r²SCAN+rVV10, 0.18 (21%) in optB88-vdW and 0.27 (30%) in RPBE. These are too few for a pass.", "A lower arrangement may exist. A fragment that is no step's reactant has seldom had such a start.", "Of 161 random states and tops on covered faces, a search twice as long from another seed found one lower by over 0.1 eV for 29 (18%), by 1.12 eV at most, and only a higher one for 25. It found one for 1 of the 2 that had none.", "In 14 random cases with no spin in the narrower cells, VASP's r²SCAN+rVV10 gave the saddles' heights over their two ends within 0.008 eV of this program's on average (1.0% of their mean size), and 0.04 eV at worst."], "outcome": "The top is a saddle that was converged on DFT's forces, with a negative curvature along its mode. DFT relaxations from its two sides gave the structures before and after it. Those could stop at 0.05 eV/Å, so either may be a shelf and no true minimum.", "top_above_the_reactants_eV": {"covered": {"rev-vdW-DF2": 0.69, "r²SCAN+rVV10": 0.69, "optB88-vdW": 0.71, "RPBE": 1.32, "range": "0.63 eV, 74% of their mean size (0.02 eV without RPBE)"}, "clean": {"rev-vdW-DF2": 0.14, "r²SCAN+rVV10": 0.11, "optB88-vdW": 0.18, "RPBE": 0.15}}, "top_above_the_free_molecule_eV": {"covered": {"rev-vdW-DF2": 0.52, "r²SCAN+rVV10": 0.52, "optB88-vdW": 0.5, "RPBE": 1.34, "range": "0.84 eV, 117% of their mean size (0.02 eV without RPBE)", "signs": "agree"}, "clean": {"rev-vdW-DF2": -0.11, "r²SCAN+rVV10": -0.15, "optB88-vdW": -0.1, "RPBE": 0.2}}, "top_above_the_products_eV": {"covered": {"rev-vdW-DF2": 0.74, "r²SCAN+rVV10": 0.78, "optB88-vdW": 0.82, "RPBE": 0.8, "range": "0.08 eV, 10% of their mean size (0.08 eV without RPBE)"}, "clean": {"rev-vdW-DF2": 2.08, "r²SCAN+rVV10": 2.4, "optB88-vdW": 2.12, "RPBE": 2.08}}, "reaction_energy_eV": {"covered": {"rev-vdW-DF2": -0.05, "r²SCAN+rVV10": -0.09, "optB88-vdW": -0.11, "RPBE": 0.52, "range": "0.63 eV, 327% of their mean size (0.06 eV without RPBE)", "signs": "differ, but only by RPBE's"}, "clean": {"rev-vdW-DF2": -1.94, "r²SCAN+rVV10": -2.29, "optB88-vdW": -1.94, "RPBE": -1.93}}, "rise_of_the_top_from_the_clean_face_eV": {"rev-vdW-DF2": 0.63, "r²SCAN+rVV10": 0.68, "optB88-vdW": 0.61, "RPBE": 1.14, "range": "0.53 eV, 69% of their mean size (0.07 eV without RPBE)", "signs": "agree"}, "rates": {"about": "By transition-state theory, at kT/h over the highest in free energy of the top and the two sides, with no tunnelling, diffusion or count of equivalent paths. Where two fragments meet, a constant is per site, and is to be multiplied by both coverages. The adsorbate's atoms vibrate harmonically on a rigid slab, with imaginary modes and those under 50 cm⁻¹ raised to that, which understates the entropy of what is loosely bound. They leave out the layer's own vibrations and the entropy of its arrangements.", "°C": [200, 300, 400], "forward": {"rev-vdW-DF2_zero_point_change_to_the_top_eV": -0.07, "rev-vdW-DF2_prefactor_over_the_top_at_300_°C_per_s": "1.2e+11", "log10_rate_constant_per_s": {"rev-vdW-DF2": [4.5, 5.7, 6.4], "r²SCAN+rVV10": [4.5, 5.6, 6.4], "optB88-vdW": [4.2, 5.4, 6.2], "RPBE": [-2.2, 0.1, 1.7], "range": [6.7, 5.6, 4.7], "range_without_RPBE": [0.3, 0.3, 0.2]}}, "backward": {"rev-vdW-DF2_zero_point_change_to_the_top_eV": -0.09, "rev-vdW-DF2_prefactor_over_the_top_at_300_°C_per_s": "4.8e+12", "log10_rate_constant_per_s": {"rev-vdW-DF2": [5.7, 6.9, 7.8], "r²SCAN+rVV10": [5.3, 6.6, 7.6], "optB88-vdW": [4.8, 6.2, 7.2], "RPBE": [5.1, 6.4, 7.4], "range": [0.9, 0.7, 0.6], "range_without_RPBE": [0.9, 0.7, 0.6]}}, "from_the_gas": {"about": "Of an ideal gas that is trapped at every collision, and then either leaves or takes this step, on 15 sites a nm². It assumes a free way to where the path begins, which may be a ready hole in the layer, so the real chance may be orders of magnitude lower.", "collisions_per_site_and_s_at_10_Pa": [13000.0, 12000.0, 11000.0], "log10_chance_per_collision_if_the_way_in_is_free": {"rev-vdW-DF2": [-7.9, -7.0, -6.3], "r²SCAN+rVV10": [-8.0, -7.0, -6.3], "optB88-vdW": [-7.7, -6.8, -6.1], "RPBE": [-16.7, -14.2, -12.4], "range": [9.0, 7.4, 6.3], "range_without_RPBE": [0.3, 0.2, 0.2]}}}, "in_rev-vdW-DF2": {"apart": {"HCl*": "it lies clear of the slab", "Cl*": "Cl to 1 Si", "H*": "H to 1 Pt"}, "along_the_path": {"before": {"eV_against_the_top_on_the_structures_mesh": -0.61, "parting_Cl1–H2_Å": 1.29, "bonded": "it lies clear of the slab"}, "top": {"eV_against_the_top_on_the_structures_mesh": 0.0, "parting_Cl1–H2_Å": 1.74, "bonded": "Cl to 1 Pt; H to 1 Pt"}, "after": {"eV_against_the_top_on_the_structures_mesh": -0.15, "parting_Cl1–H2_Å": 2.75, "bonded": "Cl to 1 Pt; H to 1 Pt"}}, "at_the_top": {"bonds_to_the_slab_Å": {"Cl1–Pt(s)": [2.63], "H2–Pt(s)": [1.74]}, "bader_charge_e": -0.21, "bader_charges_e": {"Cl1": -0.39, "H2": 0.18}, "work_function_eV": {"the_layer_alone": 5.53, "with_it": 5.53}, "wavenumbers_cm-1": "409i 128 183 217 602 1074", "to_the_nearest_spectators_Å": ["H2–Cl(l) 3.27", "Cl1–Cl(l) 3.34", "Cl1–Cl(l) 3.38"], "structure_Å": "Cl1 0.00 0.00 1.15; H2 -0.96 -1.08 0.17; Pt(s) -0.21 1.17 -1.19; Pt(s) -1.72 -1.31 -1.38; Cl(l) -3.33 -2.81 1.63; Cl(l) 2.49 -2.15 1.69; Cl(l) -3.16 1.14 1.54"}}, "notes_on_the_results": {"doubts": ["H*, with the layer, moves an atom of the slab by about 0.88 Å, so it doesn't simply lie on the face as that was cut.", "The top, with the layer, moves an atom of the slab by about 0.78 Å, so it doesn't simply lie on the face as that was cut."]}, "run_times": ["a search for a fragment's layers with the learned potential PET-MAD (120 atoms): 2,849 s on 16 vCPUs (AMD EPYC).", "anneals by molecular dynamics, and relaxations with a learned potential, and not DFT (106 atoms): 111 s on one shared H100.", "relaxations with a learned potential, and not DFT (106 atoms): 1 s on one shared H100.", "rev-vdW-DF2 relaxation of a slab in our DFT code, 5 runs (106 atoms): 118 to 160 s each on 16 vCPUs (AMD EPYC, Intel Xeon).", "rev-vdW-DF2 single point on a slab in our DFT code, with a search for lower electronic states, 3 runs (106 to 108 atoms): 44 to 606 s each on 16 vCPUs (AMD EPYC, Intel Xeon).", "a search for a fragment's poses with the learned potential PET-MAD (98 atoms): 161 s on 16 vCPUs (AMD EPYC).", "a search for a step's saddles with the learned potential PET-MAD, 2 runs (98 to 108 atoms): 1,080 to 1,573 s each on 16 vCPUs (AMD EPYC).", "a search for a fragment's poses among spectators with the learned potential PET-MAD (108 atoms): 693 s on 16 vCPUs (AMD EPYC).", "rev-vdW-DF2 search for a saddle and its ends in our DFT code, with the learned potential PET-MAD choosing the steps (108 atoms): 1,741 s on 16 vCPUs (Intel Xeon).", "r²SCAN+rVV10 single point on a slab in our DFT code, with a search for lower electronic states, 2 runs (106 to 108 atoms): 170 to 267 s each on 16 vCPUs (AMD EPYC).", "optB88-vdW single point on a slab in our DFT code, with a search for lower electronic states, 2 runs (106 to 108 atoms): 63 to 69 s each on 16 vCPUs (AMD EPYC, Intel Xeon).", "RPBE single point on a slab in our DFT code, with a search for lower electronic states, 2 runs (106 to 108 atoms): 35 to 41 s each on 16 vCPUs (AMD EPYC).", "rev-vdW-DF2 force constants of an adsorbate by finite differences in our DFT code (108 atoms): 417 s on 16 vCPUs (Intel Xeon)."]}